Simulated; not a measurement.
{"formula": "EuRu(PO4)2", "space_group": "C2/m", "property": "plasma frequency and Fermi velocity", "method": {"name": "r²SCAN", "program": "The DFT code and BoltzTraP2 26.3.1", "known_error": "In our tests on 28 metals, its plasma frequencies missed the measured ones by 13% in the median and were mostly too high, most of all in the magnets Fe and FeSn, at 1.7 and 2.6 times the measured."}, "notes": ["BoltzTraP2 interpolated the bands from 580 irreducible k-points. The sums over the Fermi surface are at 300 K, without spin–orbit coupling. The plasma frequency is Drude's, unscreened. All electrons are taken to have one mean free path λ, which isn't calculated. Correlations that make electrons heavier are left out.", "r²SCAN puts europium's filled 4f states too high, so the real crystal may be a semiconductor, with no Fermi surface.", "These are the figures of the magnetic order that is given, and can change much with that order.", "The remaining notes are on the crystal's structure and ground state.", "r²SCAN can make the volume of a compound of divalent Eu 5% too small. It also binds trivalent Eu too weakly, by about 0.6 eV for each Eu atom beyond its usual error, in our test against measurement.", "r²SCAN can give a metal moments that are too large, or that the real one lacks, and can choose the wrong order."], "caution": "Some of these results are doubtful; see the notes after them.", "structure": {"cell": {"a": 7.911, "b": 5.251, "c": 7.205, "beta": 93.65}, "sites": [["Eu", "2a", 0, 0, 0], ["Ru", "2c", 0, 0, 0.5], ["P", "4i", 0.3686, 0, 0.7196], ["O", "4i", 0.2456, 0, 0.5473], ["O", "4i", 0.2956, 0, 0.9093], ["O", "8j", 0.0195, 0.2564, 0.2893]], "relaxed_in": "r²SCAN", "starting_structure": "a calculated one from the Open Quantum Materials Database"}, "values": {"plasma_frequency_eV": 0.51, "rms_fermi_velocity_1e5_m_per_s": 0.38, "resistivity_times_mean_free_path_1e-16_ohm_m2": 101, "lowest_plasma_frequency_eV": 0.01, "highest_plasma_frequency_eV": 0.64, "resistivity_times_mean_free_path_along_best_axis_1e-16_ohm_m2": 60.1, "resistivity_times_mean_free_path_along_worst_axis_1e-16_ohm_m2": null}, "ground_state": {"method": "r²SCAN", "program": "dft", "energy_above_hull_meV_per_atom": 12, "magnetic_order": "antiferromagnetic", "kind_of_order_is_decided_in_this_method": false}, "notes_on_the_results": {"notes": ["The plasma frequency is 0.64 eV along b, 0.61 along a and 0.01 normal to the ab plane, with a root mean square of 0.51. On their own k-mesh, these sums have 0.87 states per eV and atom at the Fermi level.", "The resistivity times λ is 60.1 × 10⁻¹⁶ Ω m² along b, 76.2 along a and 63000 normal to the ab plane, with a harmonic mean of 101. A product of over 999 isn't given as a value, since it is only rough, and the k-mesh's noise can make it far too low.", "A plasma frequency under 0.2 eV may be mostly the k-mesh's noise.", "The remaining notes are on the crystal's structure and ground state.", "Its Eu has a moment of about 6 μB, which marks it as trivalent, or nearly so. The real trivalent ion has no moment in its ground state, since its orbital moment, which is left out here, cancels its spin. r²SCAN also puts its one empty majority-spin 4f level at or just above the Fermi level, which closes any real gap or makes it far too narrow.", "The magnetic order is undecided, since the lowest states are too close to rank with confidence.", "The ground state's Fermi level lies about 0.1 eV below a gap of about 0.3 eV, with 2 holes between them for every 24 atoms. r²SCAN puts europium's filled 4f states too high, which often closes a gap. In that functional the crystal's electrons nearly fill whole bands, so the real one may well be a semiconductor.", "The ground state leaves out spin–orbit coupling, which is strong on Ru, and can change or remove the moments, and with them the order and any gap."]}, "run_times": {"this_property": ["r²SCAN single point with band energies, 5 runs (24 atoms, 363 k-points, spin-polarised): from 2.5 min (bands at 81 k-points) to 3.4 min (bands at 320 k-points) on 16 vCPUs (Intel Xeon), summing to 15 min.", "BoltzTraP2, band interpolation and Boltzmann transport, 3 runs (24 atoms, 8 bands): from 2 s (81 irreducible k-points) to 3 s (580 irreducible k-points) on 4 vCPUs (Intel Xeon), summing to 7 s.", "Together these used 4.0 vCPU-hours."]}}